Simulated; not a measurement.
{"material": "amorphous SiO₂/largely crystalline HfO₂ with an oxide layer of 75% Ge and 25% Mg", "family": "dipole layers between amorphous silica and largely crystalline hafnia", "design": {"dopant": "Mg", "codopant": "Ge", "share": 75}, "added_cations_1e14_per_cm2": {"Ge": 5.44, "Mg": 1.81}, "method": "Learned potentials made this structure. NEP89 quenched the two films, and PET-MAD relaxed them, and then, with every mass set to 25 u, melted the middle of the stack at 5000 K, held it at 3200 K for 4.5 ps, cooled it to 1400 K in 9 ps and then to 100 K, and relaxed it. r²SCAN at 500 eV (PAW, Γ point, dipole correction) then relaxed it for up to 12 steps, towards 0.12 eV/Å. Atoms tagged 0 stayed where the potentials put them, and those tagged 2 moved as one body. The undoped stacks' and crystalline oxides' values were calculated beforehand in the DFT code, with the same PAW files. A threshold shift is the vacuum step of a blank, which is the same stack with a layer of HfO₂, less this stack's.", "check_against_measurements": "This method missed its check: for six elements, differences between mean shifts were 0.32 V off, where 0.25 was allowed and predicting no change gives 0.44. That supports a large change's direction, and not its size. The other quantities are unchecked. No measured shift was compared for Ge.", "limits": "There is no silicon channel, gate metal or fixed charge, and the layer was put at the interface by hand. The potentials have no explicit long-range electrostatics. PET-MAD's energies favour large dipoles more than r²SCAN's do, so it probably exaggerates differences between layers. The slab's free faces can set its gap. The melt's height is fixed by an assumed volume for each oxide, which the added thickness mostly repeats.", "note": "This is one small glass. Its step scatters from glass to glass by 0.6 to 1.2 V, depending on the layer, so only the mean of many is a prediction. A state's shares are as the DFT code divides it among the atoms, and another division would give other shares.", "zero_of_the_shifts": "The blank only adds HfO₂ to HfO₂, which should shift nothing, yet its vacuum step lies 0.26 ± 0.05 V from that of the stack with no layer, for an unknown cause. So the zero of these shifts is unsure by about that much, and those from the blank were mostly more negative than the measured ones. This layer's mean shift is negative from the blank and positive from the stack with no layer, so the calculation doesn't show which way it moves a threshold.", "threshold_shift_of_all_cells_V": {"mean": -0.193, "standard_error": 0.07, "cells": 127, "mean_from_the_stack_with_no_layer": 0.063}, "r2SCAN": {"vacuum_step_hafnia_less_silica_eV": -1.533, "slab_gap_eV": 4.033, "highest_filled_state_shares": {"O": 0.94, "Si": 0.0, "Hf": 0.06, "Mg": 0.0, "Ge": 0.0}, "lowest_empty_state_shares": {"O": 0.47, "Si": 0.03, "Hf": 0.38, "Mg": 0.01, "Ge": 0.11}, "threshold_shift_V": -0.329, "largest_force_left_eV_per_angstrom": 0.086, "dopants": {"Ge": {"effective_coordination_number": 4.07, "oxygen_bond_angstrom": 1.775, "share_of_its_oxygens_on_Si": 0.38, "share_of_its_oxygens_on_Hf": 0.43}, "Mg": {"effective_coordination_number": 3.99, "oxygen_bond_angstrom": 2.003, "share_of_its_oxygens_on_Si": 0.33, "share_of_its_oxygens_on_Hf": 0.56}}, "Si_O_Si_bridges": 42, "oxygens_on_one_Si": 11, "O_O_bonds": 0}, "structure_from_the_learned_potentials": {"cell_angstrom": [10.5, 10.5, 29.0], "elements": "O O O O Si O Si O O O O O Si O O Si Si Si O Si Si O O O Si O Si O O Si O O O Si O O O O O Si Si O O Si O O O O O Si Si O O O O O O Si Si O Si O O O Si Si O O Si O O Si O Hf Hf O O O O O O O O O O O O Hf O O Hf Hf O O O Hf Hf O O Hf O Hf Hf O Hf Hf Hf Hf O O Hf O Hf O O O O O O O O O O Hf O O O O Hf Hf Hf Hf O O O O Hf O Hf O O Hf O O Mg Ge O Ge Ge O O O Ge O O Ge O O O O O Mg Ge O O O", "tags": "0100111100100001010001101111000100100000111011001000101111110001101011012121122222111221122212221112111211211122221211112111212221121222222121111111111111111111111111", "positions_angstrom": [[7.958, 3.794, 7.78], [6.341, 8.67, 10.121], [5.118, 6.359, 5.48], [9.864, 5.05, 6.229], [2.913, 9.698, 9.747], [0.672, 2.848, 9.798], [3.392, 3.736, 11.381], [8.871, 10.294, 12.28], [9.252, 0.925, 7.931], [0.346, 1.408, 5.798], [4.495, 4.872, 11.58], [6.62, 9.999, 7.794], [1.799, 3.466, 8.742], [5.679, 4.941, 7.568], [5.818, 0.955, 5.621], [0.392, 7.82, 12.18], [1.825, 1.175, 6.476], [6.926, 7.418, 10.963], [1.164, 7.209, 6.687], [4.845, 2.131, 6.171], [5.746, 4.946, 5.936], [6.302, 3.643, 9.876], [7.879, 2.151, 12.249], [1.703, 10.051, 6.481], [0.842, 1.368, 10.411], [3.13, 8.872, 14.311], [7.251, 3.167, 13.355], [6.165, 6.146, 10.376], [5.318, 7.782, 7.809], [0.31, 5.913, 7.261], [3.46, 8.271, 6.135], [2.172, 4.242, 12.366], [8.858, 8.914, 8.96], [5.643, 9.071, 8.743], [3.086, 8.987, 11.245], [2.117, 8.838, 8.56], [7.311, 4.863, 5.471], [4.976, 3.59, 5.419], [1.847, 2.175, 7.764], [2.095, 8.552, 6.961], [9.521, 7.559, 9.548], [8.15, 3.299, 14.64], [7.696, 0.575, 10.117], [9.296, 1.217, 6.302], [2.153, 0.245, 16.457], [3.025, 3.747, 9.762], [4.357, 10.012, 9.061], [9.771, 6.56, 8.286], [8.44, 7.0, 10.57], [6.4, 3.652, 8.252], [5.002, 7.804, 6.209], [8.697, 2.614, 5.726], [0.302, 7.788, 10.556], [8.28, 0.032, 5.752], [10.289, 0.218, 10.035], [0.585, 1.503, 12.017], [1.806, 7.108, 12.613], [8.923, 0.014, 9.208], [7.557, 0.666, 11.735], [7.511, 2.706, 17.481], [6.719, 10.214, 6.156], [3.318, 1.574, 5.898], [5.481, 2.404, 7.682], [2.412, 4.239, 16.638], [10.327, 0.322, 12.789], [8.514, 4.124, 6.283], [2.249, 0.648, 10.041], [6.064, 8.851, 5.532], [6.019, 4.724, 11.075], [6.789, 7.661, 12.529], [1.253, 4.799, 7.993], [2.715, 9.437, 12.805], [6.28, 2.394, 21.757], [0.943, 4.223, 18.009], [7.745, 2.392, 23.15], [7.584, 8.626, 18.267], [10.091, 4.108, 19.913], [1.027, 5.895, 21.76], [1.027, 9.399, 21.757], [1.03, 2.398, 21.766], [9.003, 9.408, 21.559], [3.791, 7.648, 23.516], [10.278, 0.828, 19.811], [3.573, 5.729, 14.496], [0.695, 5.524, 14.476], [6.597, 4.14, 23.579], [3.754, 9.409, 21.56], [7.795, 7.663, 14.253], [2.578, 7.924, 19.42], [3.789, 4.146, 23.526], [5.167, 7.643, 22.05], [7.749, 5.892, 23.148], [6.312, 7.403, 15.574], [1.352, 7.647, 23.569], [9.005, 2.396, 21.567], [5.161, 0.645, 22.049], [8.7, 5.66, 19.485], [5.102, 7.666, 19.783], [7.518, 3.958, 19.737], [10.411, 0.648, 22.052], [4.972, 0.581, 19.981], [6.116, 7.6, 17.449], [0.853, 7.409, 18.527], [6.602, 7.643, 23.575], [3.73, 6.106, 19.476], [8.918, 9.591, 19.377], [7.75, 9.396, 23.146], [3.724, 2.132, 19.419], [9.548, 0.481, 16.835], [4.682, 0.624, 15.045], [2.499, 5.895, 23.146], [6.276, 9.394, 21.76], [2.498, 2.396, 23.154], [9.037, 4.147, 23.523], [2.587, 0.316, 19.15], [1.345, 0.645, 23.578], [10.171, 2.655, 17.652], [10.243, 0.727, 14.337], [1.903, 2.621, 18.794], [1.375, 6.905, 16.701], [9.036, 0.644, 23.524], [0.232, 9.308, 18.306], [4.679, 4.199, 19.746], [0.926, 0.806, 18.008], [6.594, 0.645, 23.575], [9.998, 5.762, 18.001], [3.787, 0.648, 23.522], [1.349, 4.149, 23.581], [10.414, 7.648, 22.047], [8.747, 2.351, 19.339], [3.976, 9.436, 19.344], [10.413, 4.144, 22.055], [5.8, 2.496, 13.898], [9.004, 5.898, 21.563], [9.041, 7.649, 23.516], [3.757, 5.893, 21.563], [2.498, 9.4, 23.144], [3.754, 2.4, 21.568], [5.161, 4.141, 22.054], [6.991, 5.909, 18.232], [6.278, 5.891, 21.764], [6.156, 3.978, 18.136], [1.885, 5.546, 19.195], [6.924, 4.477, 12.417], [5.461, 2.23, 15.91], [3.544, 9.952, 15.75], [4.136, 2.372, 11.781], [0.16, 6.932, 15.421], [4.77, 1.247, 13.04], [3.176, 0.462, 12.931], [7.763, 0.674, 19.524], [0.932, 9.461, 12.604], [3.818, 5.116, 16.124], [9.629, 7.52, 13.067], [4.416, 9.178, 17.237], [2.131, 5.587, 13.496], [4.32, 6.209, 17.503], [0.369, 8.706, 15.231], [5.328, 4.222, 16.174], [9.792, 7.536, 19.93], [8.968, 6.69, 15.585], [8.916, 2.363, 16.118], [9.675, 9.945, 15.454], [8.1, 9.487, 14.902], [4.837, 2.347, 17.844], [6.066, 0.262, 12.279]]}, "structure_after_r2SCAN": {"cell_angstrom": [10.5, 10.5, 29.0], "elements": "O O O O Si O Si O O O O O Si O O Si Si Si O Si Si O O O Si O Si O O Si O O O Si O O O O O Si Si O O Si O O O O O Si Si O O O O O O Si Si O Si O O O Si Si O O Si O O Si O Hf Hf O O O O O O O O O O O O Hf O O Hf Hf O O O Hf Hf O O Hf O Hf Hf O Hf Hf Hf Hf O O Hf O Hf O O O O O O O O O O Hf O O O O Hf Hf Hf Hf O O O O Hf O Hf O O Hf O O Mg Ge O Ge Ge O O O Ge O O Ge O O O O O Mg Ge O O O", "tags": "0100111100100001010001101111000100100000111011001000101111110001101011012121122222111221122212221112111211211122221211112111212221121222222121111111111111111111111111", "positions_angstrom": [[7.958, 3.794, 7.78], [6.332, 8.641, 10.105], [5.118, 6.359, 5.48], [9.864, 5.05, 6.229], [2.909, 9.691, 9.726], [0.734, 2.842, 9.864], [3.454, 3.568, 11.248], [8.818, 10.177, 12.23], [9.252, 0.925, 7.931], [0.346, 1.408, 5.798], [4.548, 4.668, 11.625], [6.62, 9.999, 7.794], [1.799, 3.466, 8.742], [5.679, 4.941, 7.568], [5.818, 0.955, 5.621], [0.378, 7.686, 12.125], [1.825, 1.175, 6.476], [6.862, 7.336, 10.877], [1.164, 7.209, 6.687], [4.845, 2.131, 6.171], [5.746, 4.946, 5.936], [6.34, 3.588, 9.866], [7.838, 2.058, 12.122], [1.703, 10.051, 6.481], [0.833, 1.347, 10.466], [3.173, 8.704, 14.122], [7.209, 3.075, 13.218], [6.054, 6.085, 10.308], [5.318, 7.782, 7.809], [0.31, 5.913, 7.261], [3.46, 8.271, 6.135], [2.185, 4.011, 12.19], [8.858, 8.914, 8.96], [5.643, 9.071, 8.743], [3.059, 8.915, 11.183], [2.117, 8.838, 8.56], [7.311, 4.863, 5.471], [4.976, 3.59, 5.419], [1.847, 2.175, 7.764], [2.095, 8.552, 6.961], [9.478, 7.542, 9.528], [8.064, 3.079, 14.532], [7.662, 0.522, 10.057], [9.296, 1.217, 6.302], [2.206, 0.072, 16.153], [3.11, 3.735, 9.642], [4.357, 10.012, 9.061], [9.771, 6.56, 8.286], [8.37, 6.918, 10.481], [6.4, 3.652, 8.252], [5.002, 7.804, 6.209], [8.697, 2.614, 5.726], [0.252, 7.764, 10.518], [8.28, 0.032, 5.752], [10.269, 0.23, 10.038], [0.524, 1.401, 12.077], [1.767, 6.914, 12.469], [8.923, 0.007, 9.192], [7.517, 0.557, 11.666], [7.553, 2.418, 17.201], [6.719, 10.214, 6.156], [3.318, 1.574, 5.898], [5.481, 2.404, 7.682], [2.526, 3.932, 16.263], [10.26, 0.182, 12.787], [8.514, 4.124, 6.283], [2.223, 0.617, 10.061], [6.064, 8.851, 5.532], [6.043, 4.668, 11.045], [6.708, 7.53, 12.437], [1.253, 4.799, 7.993], [2.677, 9.372, 12.714], [6.305, 2.137, 21.4], [1.002, 3.97, 17.573], [7.77, 2.134, 22.792], [7.664, 8.361, 17.913], [10.127, 3.834, 19.545], [1.052, 5.637, 21.403], [1.053, 9.141, 21.399], [1.055, 2.14, 21.409], [9.028, 9.15, 21.202], [3.816, 7.391, 23.158], [10.335, 0.595, 19.477], [3.574, 5.571, 14.233], [0.628, 5.211, 14.198], [6.622, 3.882, 23.222], [3.78, 9.151, 21.203], [7.695, 7.361, 14.133], [2.6, 7.634, 19.128], [3.815, 3.889, 23.169], [5.192, 7.385, 21.693], [7.775, 5.634, 22.791], [6.192, 7.074, 15.37], [1.378, 7.39, 23.212], [9.031, 2.138, 21.21], [5.186, 0.387, 21.692], [8.75, 5.399, 19.141], [5.134, 7.422, 19.41], [7.561, 3.696, 19.435], [10.436, 0.39, 21.694], [4.997, 0.322, 19.623], [6.116, 7.356, 17.252], [0.897, 7.127, 18.189], [6.628, 7.385, 23.218], [3.728, 5.843, 19.149], [8.993, 9.372, 18.967], [7.775, 9.139, 22.788], [3.762, 1.896, 19.082], [9.406, 0.077, 16.84], [4.774, 0.452, 14.811], [2.525, 5.637, 22.788], [6.302, 9.136, 21.403], [2.523, 2.138, 22.797], [9.062, 3.889, 23.166], [2.607, 0.097, 18.861], [1.371, 0.387, 23.221], [10.259, 2.364, 17.24], [10.078, 0.499, 14.366], [1.955, 2.398, 18.432], [1.387, 6.522, 16.367], [9.062, 0.386, 23.167], [0.4, 9.041, 18.02], [4.72, 3.943, 19.423], [0.99, 0.581, 17.707], [6.619, 0.387, 23.218], [10.021, 5.477, 17.647], [3.813, 0.39, 23.165], [1.374, 3.891, 23.223], [10.44, 7.39, 21.69], [8.789, 2.09, 18.999], [3.959, 9.194, 19.038], [10.439, 3.886, 21.698], [5.71, 2.452, 13.658], [9.029, 5.64, 21.206], [9.067, 7.391, 23.159], [3.782, 5.635, 21.206], [2.524, 9.142, 22.787], [3.78, 2.142, 21.211], [5.187, 3.883, 21.697], [7.016, 5.666, 17.965], [6.304, 5.633, 21.406], [6.218, 3.73, 17.858], [1.914, 5.253, 18.822], [7.01, 4.458, 12.351], [5.588, 2.048, 15.65], [3.626, 9.787, 15.515], [4.137, 2.147, 11.532], [0.081, 6.606, 15.162], [4.734, 1.115, 12.89], [3.083, 0.408, 12.885], [7.819, 0.418, 19.261], [0.894, 9.338, 12.59], [3.898, 4.898, 15.813], [9.618, 7.342, 12.999], [4.437, 8.976, 16.961], [2.106, 5.365, 13.294], [4.31, 5.982, 17.204], [0.271, 8.416, 15.17], [5.432, 4.05, 15.9], [9.837, 7.272, 19.564], [8.898, 6.33, 15.372], [8.946, 2.012, 15.819], [9.538, 9.6, 15.404], [7.978, 9.184, 14.812], [4.886, 2.122, 17.522], [6.041, 0.123, 12.192]]}, "run_times": ["melt and quench of 2 cells with the learned potential PET-MAD, 64 runs (166 atoms): 1,960 to 6,501 s each on 4 vCPUs (AMD EPYC, Intel Xeon).", "r²SCAN relaxation, 128 runs (166 atoms): 92 to 930 s each on 16 vCPUs (AMD EPYC, Intel Xeon).", "HSE06 single point, 4 runs (166 atoms): 463 to 975 s each on 16 vCPUs (AMD EPYC, Intel Xeon)."]}